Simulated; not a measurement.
{"fragment": "CH3C(CH)N", "formula": "C3H4N", "face": "Cu(111)", "about": "Part of a network of reactions for the thermal atomic layer deposition of Cu on itself. The slab was cut from the crystal at rev-vdW-DF2's lattice (a = 3.608 Å), and is 6.2 Å thick, with its lowest 50% of atoms held. In rev-vdW-DF2's tests of this slab with Cl, CO and an adatom, a finer k-mesh than the energies' moved an energy of adsorption by up to 0.02 eV (1.4%), a wider cell (where the site was the same) by 0.03 eV (2.2%), and more held layers by 0.04 eV (3.0%), where the percentages are of those energies' mean size.", "method": "Plane-wave PAW DFT. rev-vdW-DF2 made the structures and vibrations, from starts that learned potentials proposed, and r²SCAN+rVV10, optB88-vdW and RPBE are single points on those structures. optB88-vdW is close kin to rev-vdW-DF2, so their agreement shows little, and RPBE has no dispersion, so it binds large fragments too weakly. A star marks what is adsorbed. Each fragment is alone in its cell on a clean face, where a film that grows is crowded and rough. Energies are electronic, with no zero-point energy unless they say so. The slab is Cu64, with its lowest 32 atoms held, in a cell of 0.90 nm² by 22.5 Å, with a dipole correction. Its k-mesh is 2×2 shifted for structures and 4×4 shifted for energies, which are extrapolated from a Gaussian smearing of 0.2 eV. Each energy had a search for lower electronic states. rev-vdW-DF2's also tested for a magnet, and the other methods have spin only where it found one. Free molecules and solids were relaxed in rev-vdW-DF2 too, in cells and meshes of their own, and each method has one cutoff for them and the slab. Atoms count as bonded within 1.22 times the sum of their covalent radii plus 0.1 Å, and hollows of different stacking aren't told apart. Wavenumbers are with the slab held still, so by the reduced mass the stretch of a bond to one of its atoms is too low, by up to about half where that atom is much the lighter.", "search": "The learned potential PET-MAD relaxed 112 starts, which were made by docking it at random sites. It then tried 64 changes to the lowest. Another learned potential relaxed 144 more starts. DFT relaxed 2 of the proposed structures.", "known_errors": ["Against 9 binding energies of H, O and small molecules on Ru, Rh and Ir, derived from measurements, the mean absolute error was 0.33 eV (29% of the mean size) in rev-vdW-DF2, 0.49 (43%) in r²SCAN+rVV10, 0.33 (29%) in optB88-vdW and 0.29 (25%) in RPBE. In rev-vdW-DF2, all of them were too strong. RPBE's error is mostly that of NH₃ and two alkanes, which it binds too weakly or not at all. In rev-vdW-DF2, 7 differences between them of over 0.2 eV (0.61 on average) were 25% off, and 100% had the right sign. So rev-vdW-DF2 missed our pass mark (0.2 eV and 25%, with differences under 50% off and 85% right in sign). Trends between faces are barely tested. No measured case had a halogen, a precursor or a large ligand, or was on Mo or a compound.", "A random 75 early fragments were searched again, about three times as hard and from another seed. In rev-vdW-DF2 that found a state over 0.1 eV lower (3% of a mean formation energy) in 6 of them, by at most 0.8 eV. The larger ones among them had had about 50 to 65 starts on PET-MAD, where later ones have 112."], "first_starts_that_became_something_else_on_PET-MAD": {"cyclo[C(CH3)CHN]*": 1}, "formation_energy_eV": {"reaction": "3 CH4(g) + NH3(g) → CH3C(CH)N* + 5.5 H2(g)", "rev-vdW-DF2": 4.48, "r²SCAN+rVV10": 4.58, "optB88-vdW": 4.45, "RPBE": 5.88, "range": "1.43 eV, 29% of their mean size (0.13 eV without RPBE)", "signs": "agree"}, "in_rev-vdW-DF2": {"bonded": "C to 3 Cu; C to 1 Cu; N to 3 Cu", "bonds_to_the_slab_Å": {"C1–Cu(s)": [1.98, 2.21, 2.27], "C3–Cu(s)": [2.16], "N8–Cu(s)": [1.92, 1.92, 2.09]}, "own_bonds_Å": {"C1–H2": 1.1, "C1–C3": 1.43, "C3–C4": 1.51, "C4–H5": 1.1, "C4–H6": 1.1, "C4–H7": 1.1, "C3–N8": 1.36}, "bader_charge_e": -1.01, "bader_charges_e": {"C1": -0.41, "H2": 0.02, "C3": 0.42, "C4": 0.02, "H5": 0.02, "H6": 0.01, "H7": 0.03, "N8": -1.13}, "work_function_eV": {"clean": 5.02, "with_it": 4.55}, "d_band_centre_of_the_bonded_atoms_when_clean_eV": -2.44, "largest_move_of_a_slab_atom_Å": 0.19, "wavenumbers_cm-1": "79 88 148 212 243 289 344 517 545 615 718 876 975 999 1081 1210 1277 1340 1416 1426 2939 2956 3000 3040", "poses_and_their_eV_above_it_on_the_structures_mesh": [["C to 3 Cu; C to 1 Cu; N to 3 Cu", 0.0], ["C to 3 Cu; C to 1 Cu; N to 3 Cu", 0.04]], "structure_Å": "C1 0.00 0.00 1.59; H2 0.65 0.54 2.29; C3 -0.32 -1.33 2.01; C4 0.28 -1.93 3.26; H5 0.84 -2.85 3.00; H6 0.96 -1.24 3.77; H7 -0.52 -2.23 3.95; N8 -1.13 -2.13 1.26; Cu(s) 1.51 0.76 0.07; Cu(s) 0.38 -1.45 -0.03; Cu(s) -1.05 0.83 0.13; Cu(s) -2.40 -1.42 0.01; Cu(s) -1.02 -3.71 0.18"}, "run_times": ["a search for a fragment's poses with the learned potential PET-MAD (72 atoms): 1,148 s on 16 vCPUs (Intel Xeon).", "relaxations with a learned potential, and not DFT (72 atoms): 19 s on one shared H100.", "rev-vdW-DF2 relaxation of a slab, 3 runs (64 to 72 atoms): 33 to 270 s each on 16 vCPUs (AMD EPYC, Intel Xeon).", "rev-vdW-DF2 single point on a slab, with a search for lower electronic states, 3 runs (64 to 72 atoms): 61 to 339 s each on 16 vCPUs (AMD EPYC, Intel Xeon).", "r²SCAN+rVV10 single point on a slab, with a search for lower electronic states, 2 runs (64 to 72 atoms): 156 to 377 s each on 16 vCPUs (AMD EPYC, Intel Xeon).", "optB88-vdW single point on a slab, with a search for lower electronic states, 2 runs (64 to 72 atoms): 51 to 64 s each on 16 vCPUs (AMD EPYC).", "RPBE single point on a slab, with a search for lower electronic states, 2 runs (64 to 72 atoms): 42 to 81 s each on 16 vCPUs (AMD EPYC, Intel Xeon).", "rev-vdW-DF2 force constants of an adsorbate by finite differences in the DFT code, 2 runs (72 atoms): 285 to 563 s each on 16 vCPUs (AMD EPYC, Intel Xeon)."]}